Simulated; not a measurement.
{"formula": "MnCuAuZn", "space_group": "F-43m", "property": "magnetic ground state among collinear orders", "method": {"name": "r²SCAN", "program": "dft", "known_error": "On metals of V to Ni other than oxides and halides in our tests, it told rightly whether a magnet has a net moment or is an antiferromagnet in 82 of 96, made strong magnets' net moments 14% too large on average, and gave moments to 13 of 22 that have no magnetic order. Its competing phases and elements may have used any of our builds. Put on one zero, their energies agreed within 0.13 meV per atom in nine of ten, but about one magnetic run in fifty ended in another state."}, "notes": ["The moments are spins alone, and a site's is that within a sphere whose radius is about 0.4 of its atom's shortest bond.", "The values with spin–orbit coupling rest on a further run, with no atom moved and the spins started along c. All the others leave it out.", "Moments that are too large can reverse the polarisation's sign, as they do in iron.", "In our tests r²SCAN made most magnetic metals' net moments too large, a few by over half. A weak moment can be several times too large, and even a large one may not be real."], "caution": "Some of these results are doubtful; see the notes after them.", "values": {"magnetic_order": "ferromagnetic", "kind_of_order_is_decided_in_this_method": true, "net_moment_μB_per_formula_unit": 4.16, "magnetisation_T": 0.83, "site_moments_μB": {"Mn": 4.03, "Cu": 0.04, "Au": 0.07, "Zn": -0.04}, "spin_polarisation_at_fermi_level_percent": -26, "with_spin_orbit": {"sizes_of_spin_moments_μB": {"Mn": 4.02}, "net_spin_moment_μB_per_formula_unit": 4.11}, "without_it_on_the_same_k_points": {"sizes_of_spin_moments_μB": {"Mn": 4.02}, "net_spin_moment_μB_per_formula_unit": 4.12}, "list_of_orders": [{"order": "parallel spins", "energy_meV_per_magnetic_atom": 0}, {"order": "spins opposed in 1/4 of the Mn–Mn pairs at 4.35 Å and half at 6.15 Å", "energy_meV_per_magnetic_atom": 31}, {"order": "spins opposed in half of the Mn–Mn pairs at 4.35 Å and all at 6.15 Å", "energy_meV_per_magnetic_atom": 55}, {"order": "spins opposed in 2/3 of the Mn–Mn pairs at 4.35 Å and 1/3 at 6.15 Å", "energy_meV_per_magnetic_atom": 63}]}, "structure": {"cell": {"a": 6.148}, "sites": [["Mn", "4a", 0, 0, 0], ["Cu", "4c", 0.25, 0.25, 0.25], ["Au", "4d", 0.75, 0.75, 0.75], ["Zn", "4b", 0.5, 0.5, 0.5]], "relaxed_in": "r²SCAN", "starting_structure": "a calculated one from the Open Quantum Materials Database"}, "ground_state": {"method": "r²SCAN", "program": "dft", "energy_above_hull_meV_per_atom": 59}, "notes_on_the_results": {"notes": ["By their coarse meshes of k-points, the list's energies can be several meV off.", "The polarisation is averaged over about 0.1 eV, and is negative since it favours the minority spin.", "This is the lowest state found from five collinear starts. The list's distances and energies, per Mn, are from rougher runs with fewer k-points, on the structure relaxed from parallel spins. With the two compared states relaxed and with the full k-points, the best other state of short period (spins opposed in half of the pairs at 4.35 Å and all at 6.15 Å) lies 50 meV per Mn higher. An order that turns over less often, as with two layers up and two down, or unevenly, as with one spin in four, lies closer to parallel spins, at +31 meV per Mn in the rougher runs, but isn't counted as the best other state. The list leaves out further states, from +78 up."]}}